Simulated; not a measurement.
{"material": "amorphous SiO₂/largely crystalline HfO₂ with an oxide layer of 50% Ca and 50% Ta", "family": "dipole layers between amorphous silica and largely crystalline hafnia", "design": {"dopant": "Ta", "codopant": "Ca", "share": 50}, "added_cations_1e14_per_cm2": {"Ca": 3.63, "Ta": 3.63}, "method": "Learned potentials made this structure. NEP89 quenched the two films, and PET-MAD relaxed them, and then, with every mass set to 25 u, melted the middle of the stack at 5000 K, held it at 3200 K for 4.5 ps, cooled it to 1400 K in 9 ps and then to 100 K, and relaxed it. r²SCAN at 500 eV (PAW, Γ point, dipole correction) then relaxed it for up to 12 steps, towards 0.12 eV/Å. Atoms tagged 0 stayed where the potentials put them, and those tagged 2 moved as one body. The undoped stacks' and crystalline oxides' values were calculated beforehand in the DFT code, with the same PAW files. A threshold shift is the vacuum step of a blank, which is the same stack with a layer of HfO₂, less this stack's.", "check_against_measurements": "This method missed its check: for six elements, differences between mean shifts were 0.32 V off, where 0.25 was allowed and predicting no change gives 0.44. That supports a large change's direction, and not its size. The other quantities are unchecked. No measured shift was compared for Ca.", "limits": "There is no silicon channel, gate metal or fixed charge, and the layer was put at the interface by hand. The potentials have no explicit long-range electrostatics. PET-MAD's energies favour large dipoles more than r²SCAN's do, so it probably exaggerates differences between layers. The slab's free faces can set its gap. The melt's height is fixed by an assumed volume for each oxide, which the added thickness mostly repeats.", "note": "This is one small glass. Its step scatters from glass to glass by 0.6 to 1.2 V, depending on the layer, so only the mean of many is a prediction. A state's shares are as the DFT code divides it among the atoms, and another division would give other shares.", "zero_of_the_shifts": "The blank only adds HfO₂ to HfO₂, which should shift nothing, yet its vacuum step lies 0.26 ± 0.05 V from that of the stack with no layer, for an unknown cause. So the zero of these shifts is unsure by about that much, and those from the blank were mostly more negative than the measured ones.", "threshold_shift_of_all_cells_V": {"mean": -0.554, "standard_error": 0.076, "cells": 128, "mean_from_the_stack_with_no_layer": -0.289}, "r2SCAN": {"vacuum_step_hafnia_less_silica_eV": -1.333, "slab_gap_eV": 4.107, "highest_filled_state_shares": {"O": 0.95, "Si": 0.03, "Hf": 0.02, "Ca": 0.01, "Ta": 0.0}, "lowest_empty_state_shares": {"O": 0.35, "Si": 0.0, "Hf": 0.16, "Ca": 0.01, "Ta": 0.48}, "threshold_shift_V": -0.671, "largest_force_left_eV_per_angstrom": 0.103, "dopants": {"Ca": {"effective_coordination_number": 4.63, "oxygen_bond_angstrom": 2.343, "share_of_its_oxygens_on_Si": 0.56, "share_of_its_oxygens_on_Hf": 0.61}, "Ta": {"effective_coordination_number": 5.52, "oxygen_bond_angstrom": 1.969, "share_of_its_oxygens_on_Si": 0.3, "share_of_its_oxygens_on_Hf": 0.7}}, "Si_O_Si_bridges": 41, "oxygens_on_one_Si": 14, "O_O_bonds": 0}, "structure_from_the_learned_potentials": {"cell_angstrom": [10.5, 10.5, 30.0], "elements": "O O Si O Si Si Si O O O O Si O O O O O O O Si O Si O Si O Si Si O O Si O Si O O O O O Si O O Si O Si Si O O Si O O O O Si Si O O O Si O Si O O O O O O O O Si O Si Si O Hf O O Hf O Hf O O Hf O Hf O O O O O Hf Hf O O Hf O O O O Hf O O Hf O O O O O O O Hf Hf O O O O Hf O Hf O Hf Hf O O Hf Hf Hf O O Hf O O Hf O Hf O O O O Hf O Hf O O O O O O O Ca O Ta O O O O Ca Ca Ta O O O Ta O O Ta O Ca", "tags": "0111000110110110100101010110110110111100010001011111101100011000100111012211111112222121122112112121121111221221212222211222112122222111221121211111111111111111111111", "positions_angstrom": [[1.367, 3.552, 9.314], [0.068, 5.067, 11.101], [6.733, 5.09, 9.866], [3.678, 5.712, 12.205], [2.68, 0.043, 7.519], [1.785, 3.06, 7.818], [7.221, 2.867, 6.203], [3.616, 0.159, 11.781], [8.962, 9.896, 11.273], [1.906, 1.447, 7.751], [6.278, 10.128, 11.673], [4.486, 8.523, 14.043], [5.672, 4.278, 8.906], [8.986, 6.001, 13.145], [5.31, 7.519, 13.06], [3.459, 10.0, 8.865], [3.267, 6.15, 14.839], [0.466, 3.497, 6.892], [2.461, 7.602, 8.844], [6.573, 5.054, 16.565], [6.526, 1.433, 5.801], [8.537, 6.462, 14.672], [8.234, 2.994, 7.555], [7.526, 10.427, 10.696], [9.153, 5.465, 6.825], [4.725, 6.842, 11.698], [8.871, 2.022, 14.116], [6.089, 9.77, 7.035], [7.463, 1.496, 10.366], [5.101, 0.454, 12.481], [8.081, 5.749, 9.143], [10.408, 9.159, 11.119], [2.206, 0.691, 13.932], [5.876, 3.805, 6.416], [4.541, 8.296, 15.621], [10.306, 7.618, 11.584], [5.89, 6.161, 10.789], [0.529, 3.536, 10.721], [10.291, 7.312, 8.138], [7.688, 7.738, 7.613], [4.943, 3.433, 7.726], [9.274, 0.463, 14.446], [8.811, 6.591, 7.946], [9.366, 3.856, 6.673], [3.839, 0.305, 6.371], [3.904, 8.02, 10.934], [5.399, 0.698, 6.768], [1.134, 2.791, 12.014], [9.63, 2.835, 10.288], [9.74, 6.112, 15.645], [2.902, 8.708, 13.517], [10.38, 6.155, 12.279], [8.23, 2.712, 11.037], [5.242, 8.067, 8.825], [7.306, 4.051, 10.99], [1.182, 5.978, 13.236], [3.756, 8.474, 9.397], [8.5, 3.417, 5.283], [6.584, 8.789, 8.203], [5.365, 1.968, 12.785], [7.095, 5.677, 15.06], [1.533, 9.385, 7.222], [3.312, 3.668, 7.516], [7.314, 9.8, 9.252], [4.952, 10.075, 13.861], [0.505, 9.265, 9.615], [5.182, 1.82, 7.958], [2.438, 10.072, 12.73], [8.393, 2.376, 12.61], [2.706, 5.487, 13.512], [1.046, 8.33, 8.401], [1.003, 9.903, 12.045], [8.487, 9.716, 23.183], [4.989, 0.652, 24.71], [1.466, 4.192, 20.986], [1.576, 0.305, 19.571], [8.799, 9.082, 17.273], [8.404, 5.522, 19.373], [8.276, 8.106, 14.712], [1.57, 9.447, 21.098], [10.209, 2.79, 20.509], [10.235, 5.584, 22.901], [1.483, 4.465, 23.187], [3.237, 0.328, 22.898], [3.236, 5.576, 22.892], [3.318, 9.64, 19.114], [10.237, 0.334, 22.89], [8.519, 4.171, 20.991], [1.463, 5.462, 19.26], [6.737, 7.052, 24.283], [1.485, 0.65, 24.711], [10.137, 6.664, 19.015], [3.304, 8.159, 20.549], [1.483, 3.092, 24.661], [3.571, 6.949, 18.826], [0.013, 9.386, 19.095], [4.982, 3.094, 24.665], [6.483, 1.716, 16.712], [3.235, 3.05, 22.704], [4.967, 6.887, 20.89], [6.703, 2.826, 20.566], [8.484, 5.904, 24.717], [6.719, 6.854, 19.138], [1.581, 6.97, 20.62], [7.987, 5.002, 17.38], [4.989, 9.458, 20.994], [10.236, 8.307, 22.704], [6.736, 8.305, 22.7], [6.801, 8.27, 20.57], [10.237, 7.054, 24.289], [4.986, 5.903, 24.706], [4.931, 4.225, 21.073], [10.237, 3.058, 22.703], [3.154, 1.583, 19.092], [3.237, 7.049, 24.279], [3.236, 8.302, 22.696], [10.238, 1.8, 24.285], [6.738, 0.333, 22.893], [6.737, 1.798, 24.288], [3.223, 2.936, 20.607], [8.573, 9.461, 20.908], [8.488, 0.651, 24.71], [1.486, 9.716, 23.182], [3.237, 1.799, 24.289], [10.239, 8.035, 20.601], [3.358, 4.465, 19.2], [8.486, 8.346, 24.656], [3.318, 6.936, 16.684], [4.986, 8.344, 24.654], [8.488, 3.092, 24.658], [4.986, 4.461, 23.186], [6.737, 5.58, 22.895], [8.487, 4.468, 23.188], [2.114, 8.485, 16.699], [8.402, 1.68, 20.361], [8.485, 6.961, 20.88], [1.489, 8.344, 24.655], [4.988, 9.715, 23.182], [4.981, 1.63, 20.823], [8.781, 0.1, 18.945], [1.488, 5.903, 24.712], [10.46, 1.388, 18.957], [6.731, 3.054, 22.707], [8.312, 1.039, 17.196], [2.819, 3.881, 13.762], [6.233, 1.922, 18.747], [6.606, 10.422, 15.622], [6.194, 3.694, 13.704], [10.293, 4.159, 18.978], [1.562, 2.508, 14.039], [1.64, 5.754, 17.275], [6.569, 4.406, 19.327], [7.635, 2.464, 15.014], [1.459, 1.698, 20.992], [10.419, 4.124, 16.55], [0.104, 7.653, 17.038], [8.271, 9.788, 15.632], [1.678, 2.545, 15.85], [4.825, 0.574, 17.307], [5.875, 3.617, 16.214], [5.032, 5.626, 19.44], [6.674, 9.861, 19.171], [10.171, 2.968, 14.375], [4.944, 0.4, 19.246], [5.287, 5.828, 17.288], [3.217, 10.279, 15.987]]}, "structure_after_r2SCAN": {"cell_angstrom": [10.5, 10.5, 30.0], "elements": "O O Si O Si Si Si O O O O Si O O O O O O O Si O Si O Si O Si Si O O Si O Si O O O O O Si O O Si O Si Si O O Si O O O O Si Si O O O Si O Si O O O O O O O O Si O Si Si O Hf O O Hf O Hf O O Hf O Hf O O O O O Hf Hf O O Hf O O O O Hf O O Hf O O O O O O O Hf Hf O O O O Hf O Hf O Hf Hf O O Hf Hf Hf O O Hf O O Hf O Hf O O O O Hf O Hf O O O O O O O Ca O Ta O O O O Ca Ca Ta O O O Ta O O Ta O Ca", "tags": "0111000110110110100101010110110110111100010001011111101100011000100111012211111112222121122112112121121111221221212222211222112122222111221121211111111111111111111111", "positions_angstrom": [[1.367, 3.552, 9.314], [0.235, 5.189, 11.126], [6.733, 5.106, 9.852], [3.843, 5.781, 12.218], [2.68, 0.043, 7.519], [1.785, 3.06, 7.818], [7.221, 2.867, 6.203], [3.739, 0.322, 11.796], [9.046, 9.946, 11.263], [1.906, 1.447, 7.751], [6.378, 10.263, 11.668], [4.679, 8.664, 13.976], [5.672, 4.278, 8.906], [9.172, 6.136, 13.177], [5.475, 7.667, 12.967], [3.459, 10.0, 8.865], [3.506, 6.229, 14.833], [0.466, 3.497, 6.892], [2.461, 7.602, 8.844], [6.848, 5.307, 16.548], [6.526, 1.433, 5.801], [8.761, 6.718, 14.671], [8.234, 2.994, 7.555], [7.617, 10.474, 10.663], [9.153, 5.465, 6.825], [4.823, 6.938, 11.668], [9.053, 2.236, 14.07], [6.089, 9.77, 7.035], [7.606, 1.537, 10.294], [5.232, 0.618, 12.474], [8.081, 5.749, 9.143], [10.518, 9.251, 11.15], [2.333, 0.8, 13.965], [5.876, 3.805, 6.416], [4.836, 8.401, 15.539], [10.504, 7.733, 11.675], [5.945, 6.24, 10.731], [0.587, 3.633, 10.737], [10.291, 7.312, 8.138], [7.688, 7.738, 7.613], [4.943, 3.433, 7.726], [9.524, 0.704, 14.424], [8.811, 6.591, 7.946], [9.366, 3.856, 6.673], [3.839, 0.305, 6.371], [3.916, 8.077, 10.941], [5.399, 0.698, 6.768], [1.211, 2.864, 12.005], [9.656, 3.031, 10.284], [9.982, 6.417, 15.641], [3.082, 8.839, 13.496], [10.568, 6.258, 12.322], [8.271, 2.786, 11.014], [5.242, 8.067, 8.825], [7.28, 4.081, 11.002], [1.369, 6.056, 13.278], [3.756, 8.474, 9.397], [8.5, 3.417, 5.283], [6.584, 8.789, 8.203], [5.514, 2.127, 12.788], [7.32, 5.946, 15.057], [1.533, 9.385, 7.222], [3.312, 3.668, 7.516], [7.314, 9.8, 9.252], [5.11, 10.236, 13.859], [0.505, 9.265, 9.615], [5.182, 1.82, 7.958], [2.567, 10.209, 12.739], [8.504, 2.449, 12.57], [2.896, 5.566, 13.533], [1.046, 8.33, 8.401], [1.143, 10.033, 12.017], [8.846, 10.076, 23.126], [5.348, 1.012, 24.654], [1.808, 4.545, 20.932], [1.918, 0.664, 19.518], [9.1, 9.356, 17.248], [8.737, 5.86, 19.323], [8.503, 8.36, 14.668], [1.914, 9.806, 21.037], [10.543, 3.134, 20.459], [10.593, 5.944, 22.845], [1.841, 4.825, 23.13], [3.596, 0.688, 22.842], [3.594, 5.936, 22.836], [3.649, 9.967, 19.058], [10.596, 0.694, 22.834], [8.872, 4.519, 20.942], [1.79, 5.801, 19.231], [7.095, 7.412, 24.227], [1.843, 1.01, 24.655], [10.48, 7.004, 18.972], [3.629, 8.502, 20.493], [1.841, 3.452, 24.605], [3.862, 7.251, 18.798], [0.374, 9.728, 19.021], [5.34, 3.454, 24.609], [6.766, 1.992, 16.692], [3.593, 3.41, 22.648], [5.312, 7.256, 20.841], [7.06, 3.16, 20.524], [8.842, 6.264, 24.661], [7.054, 7.188, 19.081], [1.916, 7.319, 20.586], [8.272, 5.245, 17.342], [5.323, 9.826, 20.928], [10.594, 8.667, 22.648], [7.094, 8.665, 22.644], [7.147, 8.603, 20.507], [10.595, 7.414, 24.233], [5.345, 6.263, 24.65], [5.267, 4.591, 21.022], [10.596, 3.418, 22.647], [3.522, 1.918, 19.073], [3.596, 7.409, 24.223], [3.595, 8.662, 22.64], [10.596, 2.16, 24.228], [7.096, 0.693, 22.837], [7.096, 2.158, 24.232], [3.568, 3.283, 20.559], [8.933, 9.81, 20.84], [8.846, 1.011, 24.654], [1.845, 10.076, 23.126], [3.595, 2.159, 24.233], [10.585, 8.389, 20.542], [3.695, 4.788, 19.152], [8.844, 8.706, 24.6], [3.62, 7.109, 16.655], [5.344, 8.704, 24.598], [8.847, 3.452, 24.602], [5.344, 4.821, 23.13], [7.096, 5.94, 22.838], [8.845, 4.828, 23.132], [2.47, 8.69, 16.651], [8.748, 2.021, 20.31], [8.826, 7.31, 20.818], [1.847, 8.704, 24.599], [5.346, 10.075, 23.126], [5.333, 1.983, 20.81], [9.135, 0.426, 18.881], [1.847, 6.263, 24.656], [10.792, 1.736, 18.902], [7.09, 3.414, 22.651], [8.611, 1.307, 17.12], [2.993, 3.952, 13.723], [6.58, 2.237, 18.724], [6.852, 10.687, 15.586], [6.336, 3.885, 13.677], [10.613, 4.5, 18.933], [1.691, 2.63, 14.021], [1.927, 6.003, 17.232], [6.914, 4.743, 19.309], [7.83, 2.712, 14.963], [1.801, 2.055, 20.933], [10.669, 4.416, 16.521], [0.428, 7.964, 16.979], [8.515, 10.042, 15.614], [1.786, 2.759, 15.824], [5.142, 0.864, 17.308], [6.119, 3.885, 16.208], [5.365, 5.958, 19.419], [7.022, 10.19, 19.136], [10.326, 3.22, 14.294], [5.286, 0.728, 19.256], [5.589, 6.098, 17.292], [3.628, 10.444, 15.976]]}, "run_times": ["melt and quench of 2 cells with the learned potential PET-MAD, 64 runs (166 atoms): 2,098 to 5,606 s each on 4 vCPUs (AMD EPYC, Intel Xeon).", "r²SCAN relaxation, 128 runs (166 atoms): 123 to 838 s each on 16 vCPUs (AMD EPYC, Intel Xeon).", "HSE06 single point, 4 runs (166 atoms): 647 to 908 s each on 16 vCPUs (AMD EPYC, Intel Xeon)."]}